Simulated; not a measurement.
{"formula": "VMoSi", "space_group": "P-62m", "property": "Bader charges", "method": {"name": "r²SCAN, with Bader's analysis of the density", "program": "our DFT code", "known_error": "In our tests on over 100 crystals, our DFT code's and VASP's mean charges of an element differed by 0.01 e in the median, and by about 0.3 e at most, in perchlorates, where our DFT code's match a calculation with all the electrons."}, "notes": ["Sites are numbered by element in the order of the structure's list, and are given only where an element's atoms differ by 0.05 e or more.", "A Bader charge is not an oxidation state: in a salt it's usually smaller, and in an alloy it also counts how the atoms share the space.", "Our own script averages the atoms' charges, and gives any maximum of the density on a bond between two like atoms of a non-metal or metalloid to those atoms.", "Electrons between the atoms, as in an electride, count as an atom's unless the density has a maximum there."], "values": {"mean_charges_e": {"V": 0.83, "Mo": 0.2, "Si": -1.03}, "charges_of_unlike_sites_e": {"Si1": -1.27, "Si2": -0.91}, "mean_basin_volumes_Å3": {"V": 10.1, "Mo": 15.7, "Si": 15.2}}, "structure": {"cell": {"a": 6.635, "c": 3.228}, "sites": [["V", "3f", 0.2577, 0, 0], ["Mo", "3g", 0.6009, 0, 0.5], ["Si", "1b", 0, 0, 0.5], ["Si", "2c", "1/3", "2/3", 0]], "relaxed_in": "r²SCAN", "starting_structure": "a calculated one from the Alexandria database"}, "ground_state": {"method": "r²SCAN", "program": "our DFT code", "energy_above_hull_meV_per_atom": 97, "magnetic_order": "none"}, "run_times": {"this_property": ["Our DFT code, r²SCAN single point with Bader charges (9 atoms, 960 k-points): 29 s on 4 vCPUs (AMD EPYC)."]}}